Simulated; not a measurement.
{"formula": "BiH4Cl", "space_group": "P2_1/m", "property": "band gap", "method": {"name": "HSE06, without phonons or spin–orbit coupling, but for the values that name the coupling", "program": "dft", "known_error": "In our tests on 56 compounds of Tl, Pb or Bi, HSE06 without spin–orbit coupling missed the measured gap by 0.5 eV on average, and was usually too wide."}, "notes": ["The change that spin–orbit coupling makes to the gap is from HSE06 made self-consistent with it.", "In our tests on 16 gaps under 4 eV, HSE06 with the coupling was 0.2 eV narrower than measured on average, and it can be 1 eV narrower in an ionic crystal.", "Coordinates of k are in the reciprocal axes of the conventional cell."], "caution": "Some of these results are doubtful; see the notes after them.", "structure": {"cell": {"a": 5.425, "b": 4.36, "c": 8.494, "beta": 98.88}, "sites": [["Bi", "2e", 0.0331, 0.25, 0.1285], ["H", "2e", 0.0696, 0.25, 0.5593], ["H", "2e", 0.2024, 0.25, 0.5982], ["H", "2e", 0.6284, 0.25, 0.6169], ["H", "2e", 0.6398, 0.25, 0.5306], ["Cl", "2e", 0.5483, 0.25, 0.1738]], "relaxed_in": "r²SCAN+rVV10", "starting_structure": "a calculated one from the Alexandria database"}, "values": {"band_gap_eV": 0.8, "gap_type": "indirect", "valence_top_at": "zone-boundary point k = (0.5, 0, 0)", "conduction_bottom_at": "zone-boundary point k = (0.5, 0, −0.5)", "least_direct_gap_eV": 0.84, "least_direct_gap_at": "zone-boundary point k = (0.5, 0, 0)", "band_gap_with_spin_orbit_eV": 0.0}, "ground_state": {"method": "r²SCAN+rVV10", "program": "dft", "energy_above_hull_meV_per_atom": 55, "band_gap_eV": 0.48, "band_gap_with_spin_orbit_eV": 0.0, "magnetic_order": "none"}, "notes_on_the_results": {"notes": ["With the coupling, any gap is under 0.05 eV.", "The remaining notes are on the crystal's structure and ground state.", "The crystal's relaxation began in space group P-1 with 12 atoms in the primitive cell, and ended within 0.03 Å of the higher symmetry of space group P2_1/m.", "Spin–orbit coupling takes the ground state's density of states at the Fermi level from 0.00 to 0.05 per eV per atom."]}, "run_times": {"this_property": ["HSE06 single point with band energies, 3 runs (12 atoms, bands at 6 k-points): from 10 s (32 k-points) to 15 s (50 k-points) on 16 vCPUs (Intel Xeon), summing to 36 s.", "HSE06+SOC single point with band energies (12 atoms, 50 k-points, bands at 2 k-points): 2.3 min on 16 vCPUs (Intel Xeon).", "Together these used 47 vCPU-minutes."]}}